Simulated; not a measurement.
{"formula": "YbGa6", "space_group": "P4/nbm", "property": "phonon spectrum", "method": {"name": "harmonic phonons by finite displacements in r²SCAN", "program": "Our DFT code for the forces and phonopy 4.13 for the interpolation, with our own scripts for the force constants and sums", "known_error": "In our tests of r²SCAN, 11 of 136 crystals with a measured structure had an imaginary mode, and in 7 crystals whose lowest mode was at 20i to 73i cm⁻¹, VASP's lay within 9 cm⁻¹ of it."}, "notes": ["The force constants are from frozen waves at 6 distinct wavevectors, on a superlattice that is at least 11 Å across.", "The electrons are smeared by 0.15 eV, which weakens any anomaly that comes from the Fermi surface.", "The zone's boundary is listed only where a wave doubles the cell.", "In a metal an imaginary mode can depend on the functional: in our test on a compound without moments, one of about 70i cm⁻¹ in r²SCAN was a real 75 in PBEsol.", "The k-points can move a metal's low modes far: in our tests a denser mesh raised one by half in one metal, and made a large imaginary one real in another.", "The dispersion's lines are in the reciprocal axes of the conventional cell, and run from Γ up to the wave that doubles the primitive cell. A point with * is interpolated, which is least sure for the lowest branches, and can make a real mode imaginary.", "A negative frequency is an imaginary one.", "The values leave out spin–orbit coupling.", "The remaining notes are on the crystal's structure and ground state.", "r²SCAN binds trivalent Yb too weakly, by about 0.6 eV for each Yb atom beyond its usual error, and divalent YbCl₂ by 0.4, in our tests against measurement. It also puts Yb's filled 4f levels too high, which narrows the gap of a compound of divalent Yb or closes it."], "caution": "Some of these results are doubtful; see the notes after them.", "values": {"has_imaginary_modes": true, "most_imaginary_frequency_cm-1": -55, "most_imaginary_at": "Γ", "highest_frequency_cm-1": 278, "optical_frequencies_at_gamma_cm-1": [-55, -45, -45, -18, 8, 32, 32, 48, 59, 59, 74, 75, 75, 75, 83, 83, 88, 92, 92, 112, 137, 138, 149, 149, 149, 173, 173, 188, 209, 209, 212, 212, 212, 226, 237, 250, 250, 278, 278], "frequencies_at_zone_boundary_cm-1": {"Z": [-41, -41, -34, -18, -16, 25, 25, 43, 43, 53, 56, 56, 71, 71, 72, 72, 78, 81, 81, 87, 87, 103, 112, 134, 137, 138, 152, 154, 154, 183, 183, 208, 208, 213, 213, 219, 236, 248, 248, 259, 265, 275], "R": [-36, -36, -21, -21, 43, 43, 52, 52, 61, 61, 66, 66, 70, 70, 80, 80, 84, 84, 89, 89, 96, 96, 122, 122, 122, 122, 140, 140, 191, 191, 197, 197, 199, 199, 217, 217, 244, 244, 254, 254, 270, 270], "X": [-27, -27, -21, -21, 39, 39, 53, 53, 56, 56, 63, 63, 76, 76, 77, 77, 83, 83, 86, 86, 102, 102, 104, 104, 119, 119, 176, 176, 182, 182, 190, 190, 196, 196, 215, 215, 245, 245, 246, 246, 276, 276], "M": [23, 23, 46, 46, 51, 51, 57, 57, 62, 62, 69, 69, 71, 71, 72, 72, 83, 83, 83, 83, 87, 87, 123, 123, 147, 147, 151, 151, 179, 179, 208, 208, 211, 211, 212, 212, 238, 238, 250, 250, 277, 277], "A": [26, 26, 39, 39, 54, 54, 61, 61, 62, 62, 66, 66, 67, 67, 79, 79, 81, 81, 82, 82, 88, 88, 116, 116, 153, 153, 159, 159, 182, 182, 198, 198, 209, 209, 213, 213, 249, 249, 251, 251, 271, 271]}, "dispersion_cm-1": {"(ζ, 0, 0)": {"ζ = 0": [-55, -45, -45, -18, 0, 0, 0, 8, 32, 32, 48, 59, 59, 74, 75, 75, 75, 83, 83, 88, 92, 92, 112, 137, 138, 149, 149, 149, 173, 173, 188, 209, 209, 211, 211, 212, 226, 237, 250, 250, 278, 278], "ζ = 1/4*": [-46, -38, -33, -6, 19, 29, 31, 45, 46, 51, 54, 67, 67, 69, 72, 76, 81, 82, 83, 87, 91, 95, 113, 121, 129, 131, 166, 168, 174, 182, 183, 199, 205, 206, 212, 214, 236, 240, 249, 250, 277, 277], "ζ = 1/2": [-27, -27, -21, -21, 39, 39, 53, 53, 56, 56, 63, 63, 76, 76, 77, 77, 83, 83, 86, 86, 102, 102, 104, 104, 119, 119, 176, 176, 182, 182, 190, 190, 196, 196, 215, 215, 245, 245, 246, 246, 276, 276]}, "(ζ, ζ, 0)": {"ζ = 0": [-55, -45, -45, -18, 0, 0, 0, 8, 32, 32, 48, 59, 59, 74, 75, 75, 75, 83, 83, 88, 92, 92, 112, 137, 138, 149, 149, 149, 173, 173, 188, 209, 209, 211, 211, 212, 226, 237, 250, 250, 278, 278], "ζ = 1/4*": [-33, -28, -6, 16, 32, 38, 43, 51, 54, 55, 59, 69, 70, 74, 74, 79, 80, 81, 83, 86, 89, 103, 104, 116, 127, 147, 148, 177, 180, 186, 186, 188, 209, 211, 211, 215, 235, 244, 246, 250, 277, 277], "ζ = 1/2": [23, 23, 46, 46, 51, 51, 57, 57, 62, 62, 69, 69, 71, 71, 72, 72, 83, 83, 83, 83, 87, 87, 123, 123, 147, 147, 151, 151, 179, 179, 208, 208, 211, 211, 212, 212, 238, 238, 250, 250, 277, 277]}, "(0, 0, ζ)": {"ζ = 0": [-55, -45, -45, -18, 0, 0, 0, 8, 32, 32, 48, 59, 59, 74, 75, 75, 75, 83, 83, 88, 92, 92, 112, 137, 138, 149, 149, 149, 173, 173, 188, 209, 209, 211, 211, 212, 226, 237, 250, 250, 278, 278], "ζ = 1/4*": [-46, -43, -43, -19, -12, 23, 23, 32, 32, 50, 51, 59, 59, 72, 73, 73, 77, 82, 82, 90, 90, 90, 112, 137, 138, 151, 151, 151, 164, 178, 178, 209, 209, 212, 212, 215, 237, 242, 249, 249, 274, 276], "ζ = 1/2": [-41, -41, -34, -18, -16, 25, 25, 43, 43, 53, 56, 56, 71, 71, 72, 72, 78, 81, 81, 87, 87, 103, 112, 134, 137, 138, 152, 154, 154, 183, 183, 208, 208, 213, 213, 219, 236, 248, 248, 259, 265, 275]}}, "density_of_states": {"bin_width_cm-1": 20, "percent_of_modes": [2, 4, 11, 16, 13, 5, 4, 5, 3, 7, 10, 1, 8, 5], "percent_imaginary": 6.8}, "mean_frequency_cm-1": null, "zero_point_energy_meV_per_atom": null, "vibrational_entropy_J_per_K_mol_atoms": null, "isochoric_heat_capacity_J_per_K_mol_atoms": null}, "structure": {"origin_choice": 2, "cell": {"a": 5.947, "c": 7.63}, "sites": [["Yb", "2c", 0.75, 0.25, 0], ["Ga", "4g", 0.25, 0.25, 0.1579], ["Ga", "8m", 0.0271, 0.9729, 0.342]], "relaxed_in": "r²SCAN", "starting_structure": "a calculated one from the Materials Project"}, "ground_state": {"method": "r²SCAN", "program": "our DFT code", "energy_above_hull_meV_per_atom": 6, "magnetic_order": "none"}, "notes_on_the_results": {"notes": ["The imaginary modes weren't calculated again with more k-points, although too few can make one where the bands are steep.", "There are imaginary modes at 4 of the 6 wavevectors that were calculated. The lowest calculated mode is 55i cm⁻¹ at Γ. It has 100% of its kinetic energy on Ga, and moves the atoms mostly perpendicular to c. Ga moves furthest. So the crystal, as calculated, would distort at 0 K, unless zero-point motion prevents it. Heat can make such a structure stable, which harmonic phonons can't show.", "The sums over the modes don't count as values, since they need every mode to be real. With every imaginary mode, which is 6.8% of all, taken as a real one of the same size, the sums over the zone give a mean frequency of 125 cm⁻¹, a zero-point energy of 23.3 meV per atom, and at 298 K an entropy of 44.2 and a heat capacity of 23.9 J/(K·mol of atoms). The lowest gap in the spectrum runs from 219 to 226 cm⁻¹.", "The remaining notes are on the crystal's structure and ground state.", "The crystal lies 6 meV per atom above another structure of this formula, one built by analogy in space group P2/c.", "Spin–orbit coupling takes the ground state's density of states at the Fermi level from 0.32 to 0.55 per eV per atom. So large a change may come from a sharp peak, and is then unreliable."]}, "run_times": {"this_property": ["Our DFT code, r²SCAN single point (14 atoms, 432 k-points): 41 s on 4 vCPUs (Intel Xeon).", "Our DFT code, r²SCAN single point, 32 runs: from 27 s (14 atoms, 432 k-points) to 4.5 min (28 atoms, 216 k-points) on 16 vCPUs, summing to 84 min.", "phonopy, phonon spectrum and thermal properties from given force constants (14 atoms): 2 s on 4 vCPUs (AMD EPYC).", "phonopy, phonon density of states from given force constants (14 atoms): 1 s on 4 vCPUs (AMD EPYC).", "phonopy, phonon dispersion from given force constants (14 atoms): 2 s on 4 vCPUs (AMD EPYC).", "Together these used 22 vCPU-hours."]}}